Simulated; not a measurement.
{"formula": "CsRbSiTe3", "space_group": "C2/m", "property": "band gap", "method": {"name": "HSE06, without phonons or spin–orbit coupling, but for the values that name the coupling", "program": "dft", "known_error": "In our tests on 150 semiconductors to which it gave 1 to 4 eV, HSE06 missed the measured gap by 0.3 eV on average, and was up to about 1 eV too narrow in ionic ones."}, "notes": ["The change that spin–orbit coupling makes to the gap is from HSE06 made self-consistent with it.", "Coordinates of k are in the reciprocal axes of the conventional cell."], "values": {"band_gap_eV": 1.67, "gap_type": "indirect", "valence_top_at": "Γ", "conduction_bottom_at": "zone-boundary point k = (1, 0, −0.5)", "least_direct_gap_eV": 1.78, "least_direct_gap_at": "zone-boundary point k = (1, 0, −0.5)", "band_gap_with_spin_orbit_eV": 1.66, "least_direct_gap_with_spin_orbit_eV": 1.71}, "structure": {"cell": {"a": 14.75, "b": 7.671, "c": 10.776, "beta": 124.48}, "sites": [["Cs", "4i", 0.2, 0, 0.8264], ["Rb", "4i", 0.4115, 0, 0.6329], ["Si", "4i", 0.1196, 0, 0.187], ["Te", "4g", 0, 0.2462, 0], ["Te", "4i", 0.1112, 0, 0.4082], ["Te", "4i", 0.305, 0, 0.2392]], "relaxed_in": "r²SCAN+rVV10", "starting_structure": "a calculated one from the Open Quantum Materials Database"}, "ground_state": {"method": "r²SCAN+rVV10", "program": "dft", "energy_above_hull_meV_per_atom": 6, "band_gap_eV": 1.18, "band_gap_with_spin_orbit_eV": 1.17, "magnetic_order": "none"}, "run_times": {"this_property": ["HSE06 single point with band energies (12 atoms, 36 k-points, bands at 4 k-points): 28 s on 32 vCPUs (Intel Xeon).", "HSE06 single point (12 atoms, 12 k-points): 15 s on 16 vCPUs (Intel Xeon).", "HSE06+SOC single point (12 atoms, 12 k-points): 66 s on 16 vCPUs (Intel Xeon).", "Together these used 37 vCPU-minutes."]}}